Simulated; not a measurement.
{"formula": "Eu2SnBr6", "space_group": "R-3m", "property": "orbital make-up of the electronic states", "method": {"name": "r²SCAN+rVV10, with Löwdin's projections of the states", "program": "our DFT code", "known_error": "In our tests on 61 crystals, our DFT code and VASP agreed within 0.05 eV on a centre and 1 point on a share nine times in ten, but another choice of orbitals often changes a share by 10 to 60% of itself, and typically moves a centre by 0.1 eV, or by 0.3 for an early metal's d and 0.7 for a metal's p."}, "notes": ["Our DFT code projects the states on free atoms' orbitals, made orthogonal by Löwdin's method, and our own script averages over energy, so counts and shares are approximate.", "A shell's centre is the mean energy of the middle 80% of its filled states, over all its element's atoms, and its marks are the means around their 10% and 90% points. Its count includes its share of the bonds, so a formally empty shell has one too.", "Energies are from the Fermi level, and states are counted down to −12 eV, or −17 for Eu 5d, Sn 5s, Sn 5p and Br 4p. A shell may have gaps between its marks, so its centre is a mean and needn't be a level. Weight in a distant band can pull a mark far out, and the centre too.", "Densities of states are of both spins, and are converged to about 5%, except beside narrow peaks and in dips. Those at the Fermi level are averaged over about 0.1 eV, so beside a steep edge they take in its tail.", "The rest of the states lies in shells that aren't named, such as most elements' outer s, or in no orbital, as between the atoms. Most metals' empty p shells aren't projected on, so their neighbours' counts and shares take in part of that weight.", "The d shell of Eu is wide enough to take in part of the neighbours' states, so its weight in the filled states and at the Fermi level can be too high.", "These states are calculated without spin–orbit coupling, which would split Br 4p, Eu 4f and Sn 5p.", "The remaining notes are on the crystal's structure and ground state.", "r²SCAN can make the volume of a compound of divalent Eu 5% too small."], "caution": "Some of these results are doubtful; see the notes after them.", "structure": {"cell": {"a": 4.414, "c": 55.668}, "sites": [["Eu", "6c", 0, 0, 0.4439], ["Sn", "3a", 0, 0, 0], ["Br", "6c", 0, 0, 0.0819], ["Br", "6c", 0, 0, 0.1939], ["Br", "6c", 0, 0, 0.3046]], "relaxed_in": "r²SCAN+rVV10", "starting_structure": "a calculated one from the Open Quantum Materials Database"}, "values": {"filled_shells": {"Eu 5d": {"electrons_per_atom": 1.2, "centre_eV": null, "lower_mark_eV": null, "upper_mark_eV": -4.2}, "Eu 4f": {"electrons_per_atom": 7.0, "centre_eV": -0.2, "lower_mark_eV": -0.3, "upper_mark_eV": -0.1}, "Sn 5s": {"electrons_per_atom": 2.0, "centre_eV": -7.12, "lower_mark_eV": -8.7, "upper_mark_eV": -2.5}, "Sn 5p": {"electrons_per_atom": 1.4, "centre_eV": null, "lower_mark_eV": null, "upper_mark_eV": -4.5}, "Br 4p": {"electrons_per_atom": 5.3, "centre_eV": -4.63, "lower_mark_eV": -5.6, "upper_mark_eV": -3.7}}, "states_at_the_fermi_level_per_eV_per_atom": 0.15, "mean_states_per_eV_per_atom_in_ranges_from_the_fermi_level": {"−1.5 to 0 eV": 1.04, "−0.3 to 0 eV": 5.19, "0 to 0.3 eV": 0.034, "0 to 1.5 eV": 0.19}, "shares_at_the_fermi_level_percent": {"Eu 4f": 95, "Sn 5p": 2, "Br 4p": 2, "the rest": 1}, "states_at_the_fermi_level_per_eV_per_atom_of_its_element": {"Eu 5d": 0.002, "Eu 4f": 0.64, "Sn 5s": 0.0, "Sn 5p": 0.028, "Br 4p": 0.004}}, "ground_state": {"method": "r²SCAN+rVV10", "program": "our DFT code", "energy_above_hull_meV_per_atom": 61, "magnetic_order": "ferromagnetic", "kind_of_order_is_decided_in_this_method": false}, "notes_on_the_results": {"notes": ["Part of Eu 5d lies far down, among the s bands, which pull its lower mark down to −16.7 eV, and can pull its centre too, which comes out at −6.63 eV, so neither is given as a value.", "Part of Sn 5p lies far down, among the s bands, which pull its lower mark down to −15.4 eV, and can pull its centre too, which comes out at −6.18 eV, so neither is given as a value.", "Averaged over about 0.1 eV, the curve that gives the ranges' means has 0.644 at its own Fermi level, so the figures at the Fermi level depend much on how the states are smeared and sampled.", "Within 1.5 eV of the Fermi level the density of states, per eV and atom and averaged over about 0.1 eV, is highest (7.21) at −0.20 eV. It stays above half of that from −0.28 to −0.08 eV. Unaveraged, it is under 0.002, as in a gap or a very light band, from about −2.27 to −0.28 eV.", "The remaining notes are on the crystal's structure and ground state.", "The magnetic order is undecided, since the lowest states are too close to rank with confidence.", "r²SCAN puts europium's filled 4f states too high, which often closes a gap, and then makes its magnetic order unreliable. In that functional the crystal's electrons nearly fill whole bands, so the real one may well be a semiconductor.", "Spin–orbit coupling takes the ground state's density of states at the Fermi level from 0.15 to 0.28 per eV per atom.", "r²SCAN+rVV10 can choose the wrong magnetic order in a metal."]}, "run_times": {"this_property": ["Our DFT code, r²SCAN+rVV10 single point with density of states (9 atoms, 9×9×9 k-mesh, 17×17×17 k-mesh for the density of states, spin-polarised): 81 s on 16 vCPUs (AMD EPYC)."]}}